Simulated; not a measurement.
{"formula": "Sc5Pt4Ge6", "space_group": "Immm", "property": "orbital make-up of the electronic states", "method": {"name": "r²SCAN, with Löwdin's projections of the states", "program": "our DFT code", "known_error": "In our tests on 61 crystals, our DFT code and VASP agreed within 0.05 eV on a centre and 1 point on a share nine times in ten, but another choice of orbitals often changes a share by 10 to 60% of itself, and typically moves a centre by 0.1 eV, or by 0.3 for an early metal's d and 0.7 for a metal's p."}, "notes": ["Our DFT code projects the states on free atoms' orbitals, made orthogonal by Löwdin's method, and our own script averages over energy, so counts and shares are approximate.", "A shell's centre is the mean energy of the middle 80% of its filled states, over all its element's atoms, and its marks are the means around their 10% and 90% points. Its count includes its share of the bonds, so a formally empty shell has one too.", "Energies are from the Fermi level, and states are counted down to −12 eV, or −17 for Sc 3d, Ge 4s and Ge 4p. A shell may have gaps between its marks, so its centre is a mean and needn't be a level. Weight in a distant band can pull a mark far out, and the centre too.", "Densities of states are of both spins, and are converged to about 5%, except beside narrow peaks and in dips. Those at the Fermi level are averaged over about 0.1 eV, so beside a steep edge they take in its tail.", "The rest of the states lies in shells that aren't named, such as most elements' outer s, or in no orbital, as between the atoms. Most metals' empty p shells aren't projected on, so their neighbours' counts and shares take in part of that weight.", "The d shell of Sc is wide enough to take in part of the neighbours' states, so its weight in the filled states and at the Fermi level can be too high.", "These states are calculated without spin–orbit coupling, which would split Pt 5d."], "structure": {"cell": {"a": 4.063, "b": 9.683, "c": 13.355}, "sites": [["Sc", "2a", 0, 0, 0], ["Sc", "4h", 0, 0.1702, 0.5], ["Sc", "4i", 0, 0, 0.2714], ["Pt", "8l", 0, 0.2667, 0.1669], ["Ge", "4j", 0.5, 0, 0.4087], ["Ge", "8l", 0, 0.3737, 0.3566]], "relaxed_in": "r²SCAN", "starting_structure": "a calculated one, made by putting other elements into a structure from the Materials Project or the Crystallography Open Database and relaxing it with the learned potential PET-OMat"}, "values": {"filled_shells": {"Sc 3d": {"electrons_per_atom": 1.9, "centre_eV": -2.32, "lower_mark_eV": -6.9, "upper_mark_eV": -0.4}, "Pt 5d": {"electrons_per_atom": 9.0, "centre_eV": -4.03, "lower_mark_eV": -5.8, "upper_mark_eV": -2.0}, "Ge 4s": {"electrons_per_atom": 1.4, "centre_eV": -9.65, "lower_mark_eV": -11.5, "upper_mark_eV": -4.0}, "Ge 4p": {"electrons_per_atom": 3.1, "centre_eV": -3.87, "lower_mark_eV": -7.1, "upper_mark_eV": -1.1}}, "states_at_the_fermi_level_per_eV_per_atom": 0.27, "mean_states_per_eV_per_atom_in_ranges_from_the_fermi_level": {"−1.5 to 0 eV": 0.43, "−0.3 to 0 eV": 0.26, "0 to 0.3 eV": 0.22, "0 to 1.5 eV": 0.44}, "shares_at_the_fermi_level_percent": {"Sc 3d": 59, "Ge 4p": 18, "Pt 5d": 14, "Ge 4s": 1, "the rest": 8}, "states_at_the_fermi_level_per_eV_per_atom_of_its_element": {"Sc 3d": 0.47, "Pt 5d": 0.14, "Ge 4s": 0.008, "Ge 4p": 0.12}}, "ground_state": {"method": "r²SCAN", "program": "our DFT code", "energy_above_hull_meV_per_atom": 36, "magnetic_order": "none"}, "notes_on_the_results": {"notes": ["Within 1.5 eV of the Fermi level the density of states, per eV and atom and averaged over about 0.1 eV, is highest (0.81) at the upper end of that range. Within 1.5 eV of the Fermi level it is lowest (0.20) at +0.25 eV."]}, "run_times": {"this_property": ["Our DFT code, r²SCAN single point with density of states (15 atoms, 10×10×10 k-mesh, 18×18×18 k-mesh for the density of states): 4.1 min on 16 vCPUs (Intel Xeon)."]}}